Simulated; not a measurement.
{"formula": "Ti3Ir3Ge2Si", "space_group": "P-62m", "property": "electric field gradients and quadrupole couplings", "method": {"name": "r²SCAN", "program": "dft", "known_error": "These runs use's own PAW data, which differ from the ground state's."}, "notes": ["The gradients are for atoms at rest. Vzz is the tensor's principal value of largest size. A coupling is the size of eQVzz/h, for the isotope's tabulated quadrupole moment Q (Stone, IAEA, INDC(NDS)-0833, 2021).", "Spin–orbit coupling is left out, which can move the gradients at and beside Ir. In our tests it moved some heavy elements' by next to nothing, and Bi's in Bi₂Se₃ by over half."], "caution": "Some of these results are doubtful; see the notes after them.", "values": {"sites": {"Ti": {"Vzz_1e21_V_per_m2": -1.16, "asymmetry": 0.34, "isotope": "49Ti", "quadrupole_coupling_size_MHz": 6.93, "highest_NQR_line_MHz": 1.47}, "Ir": {"Vzz_1e21_V_per_m2": -5.03, "asymmetry": 0.9, "Vzz_axis": "along c", "isotope": "191Ir", "quadrupole_coupling_size_MHz": 99.3, "highest_NQR_line_MHz": 56.0}, "Ge": {"Vzz_1e21_V_per_m2": -0.08, "asymmetry": 0.0, "isotope": "73Ge", "quadrupole_coupling_size_MHz": 0.372, "highest_NQR_line_MHz": 0.062}, "Si": {"Vzz_1e21_V_per_m2": -2.62, "asymmetry": 0.0}}}, "structure": {"cell": {"a": 6.399, "c": 3.775}, "sites": [["Ti", "3f", 0.4199, 0, 0], ["Ir", "3g", 0.7542, 0, 0.5], ["Ge", "2d", "1/3", "2/3", 0.5], ["Si", "1a", 0, 0, 0]], "relaxed_in": "r²SCAN", "starting_structure": "a guess, made by putting other elements into another crystal's structure, and relaxing or resizing it with learned potentials"}, "ground_state": {"method": "r²SCAN", "program": "dft", "energy_above_hull_meV_per_atom": 0, "magnetic_order": "none"}, "notes_on_the_results": {"notes": ["By Löwdin's projections in the DFT code, Ir's d orbitals hold 8.05 electrons, and dxy + dx²−y² − (dxz + dyz)/2 − dz² is −0.22, with z along the axis of Vzz. These counts move charge from anions to cations, so they compare only between sites with like neighbours, and to about 0.03 electron. A positive imbalance makes Vzz more positive, but uneven p orbitals, which aren't counted, often outweigh it.", "The gradient at Ir is less sure than the known error says.", "At Ti, Ge and Si, a coarser mesh of k-points may change the gradient by up to a quarter, or by 0.04 × 10²¹ V/m² where it is small.", "Where the asymmetry is near 1, Vzz's sign and axis say little."]}, "run_times": {"this_property": ["r²SCAN single point with electric field gradients (9 atoms, 3,718 k-points): 1.9 min on 4 vCPUs (Intel Xeon).", "r²SCAN single point with electric field gradients on a coarser k-mesh as a check (9 atoms, 1,700 k-points): 36 s on 4 vCPUs (Intel Xeon).", "r²SCAN single point (9 atoms, 832 k-points): 42 s on 4 vCPUs (AMD EPYC).", "Together these used 13 vCPU-minutes."]}}